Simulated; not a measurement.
{"formula": "BaLaZn2Si2", "space_group": "P-3m1", "property": "electric field gradients and quadrupole couplings", "method": {"name": "r²SCAN", "program": "dft", "known_error": "In our tests on 74 crystals, 83 quadrupole couplings of various elements lay typically 10% from the measured ones, and within 25% four times in five, though small ones can be far off."}, "notes": ["The gradients are for atoms at rest. Vzz is the tensor's principal value of largest size. A coupling is the size of eQVzz/h, for the isotope's tabulated quadrupole moment Q (Stone, IAEA, INDC(NDS)-0833, 2021)."], "caution": "Some of these results are doubtful; see the notes after them.", "values": {"sites": {"Ba": {"Vzz_1e21_V_per_m2": -7.85, "asymmetry": 0.0, "isotope": "137Ba", "quadrupole_coupling_size_MHz": 44.8, "highest_NQR_line_MHz": 22.4}, "La": {"Vzz_1e21_V_per_m2": 2.08, "asymmetry": 0.0, "Vzz_axis": "along c", "isotope": "139La", "quadrupole_coupling_size_MHz": 10.3, "highest_NQR_line_MHz": 2.21}, "Zn": {"Vzz_1e21_V_per_m2": 7.19, "asymmetry": 0.0, "isotope": "67Zn", "quadrupole_coupling_size_MHz": 21.2, "highest_NQR_line_MHz": 6.36}, "Si": {"Vzz_1e21_V_per_m2": -1.02, "asymmetry": 0.0}}}, "structure": {"cell": {"a": 4.27, "c": 9.36}, "sites": [["Ba", "1a", 0, 0, 0], ["La", "1b", 0, 0, 0.5], ["Zn", "2d", "1/3", "2/3", 0.2742], ["Si", "2d", "1/3", "2/3", 0.7282]], "relaxed_in": "r²SCAN", "starting_structure": "a calculated one from the Open Quantum Materials Database"}, "ground_state": {"method": "r²SCAN", "program": "dft", "energy_above_hull_meV_per_atom": 0, "magnetic_order": "none"}, "notes_on_the_results": {"notes": ["At Ba, Zn and Si, a coarser mesh of k-points may change the gradient by up to a quarter, or by 0.04 × 10²¹ V/m² where it is small."]}, "run_times": {"this_property": ["r²SCAN single point with electric field gradients (6 atoms, 3,087 k-points): 12 s on 16 vCPUs (AMD EPYC).", "r²SCAN single point with electric field gradients (6 atoms, 1,575 k-points): 20 s on 4 vCPUs (AMD EPYC).", "Together these used 4.5 vCPU-minutes."]}}